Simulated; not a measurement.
{"material": "amorphous Al₄₆Si₃₂Sr₂₂ oxide", "family": "silicate, aluminate and oxynitride glasses", "design": {"Al": 46, "Mg": 0, "Sr": 22, "La": 0, "Y": 0, "Sc": 0, "Ta": 0, "Ti": 0, "nitrogen": 0}, "nominal_atomic_percent": {"Al": 18.04, "Si": 12.55, "Sr": 8.63, "O": 60.78}, "method": "A learned potential (a NEP fitted to r²SCAN) cooled 15 melts of about 399 atoms from 3520 K at 7 K/ps in LAMMPS. Its dynamics became unstable in 1 more. Anions were kept from pairing in the melts, and any percentage of N in the name is of the anions. The densities and neighbours are the potential's, at 300 K, over the 15 that stayed amorphous. The mean coordination counts the anions around a cation, which lie within 2.4 Å of Al, 2.1 Å of Si and 3.3 Å of Sr. The neighbours are counted in the same way. The rest are means over small cells, which the potential quenched faster. r²SCAN in the DFT code relaxed the atoms without spin, in a cell whose volume the potential had set, and HSE06 was run on the result. A gap lies between a cell's highest filled and lowest empty levels at Γ, so tail and defect states count. The formation energy is from the elements' crystals and O₂ and N₂ molecules, with no correction. The quench is many orders of magnitude faster than any real melt's, and the glass has no hydrogen or pores, so a deposited film may be denser or lighter. This composition may crystallise or unmix when it is really melted.", "check_against_measurements": {"summary": "This method's density was compared with 56 measurements on bulk silicate, aluminate and oxynitride glasses, of which 23 were new after the potential's last refit. It was 4% low on average and 11% low at worst, in the only glass with Ta, and a change between two glasses was off by 3.7% (root mean square). Only one glass had Ti, and every one with nitrogen also had Mg, Sr, Sc, Y or La. The number density is the same quantity over the known mean mass, so it has the same errors. No deposited film was compared, and nor was any gap, formation energy or coordination number.", "properties": {"density": {"bar": "met", "least_change_taken_as_resolved": "8%"}, "number density": {"bar": "met", "least_change_taken_as_resolved": "8%"}}}, "density_g_per_cm3": {"mean": 3.037, "standard_error": 0.01}, "atoms_per_nm3": {"mean": 71.212, "standard_error": 0.234}, "mean_coordination": {"mean": 4.74, "standard_error": 0.013}, "formation_energy_ev_per_atom": {"mean": -3.131, "standard_error": 0.004}, "r2scan_gap_ev": {"mean": 4.32, "standard_error": 0.081}, "hse06_gap_ev": {"mean": 5.387, "standard_error": 0.084}, "each_glass_density_g_per_cm3": [3.07, 3.066, 3.073, 3.053, 3.086, 3.044, 3.03, 3.083, 3.005, 2.96, 3.014, 3.037, 3.001, 2.971, 3.057], "neighbours": {"Al": {"O": {"number": 4.126, "distance_angstrom": 1.783}}, "Si": {"O": {"number": 4.005, "distance_angstrom": 1.634}}, "Sr": {"O": {"number": 7.091, "distance_angstrom": 2.704}}}, "small_cells": {"asked": 6, "relaxed": 6, "with_hse06": 6, "whose_relaxation_ended_early": 0, "with_crystalline_order": 0}, "run_times": ["a learned potential's quench at 7 K/ps in LAMMPS, 4 melts to a run, 4 runs (398 to 400 atoms): 3,402 to 3,432 s each on 4 vCPUs (AMD EPYC).", "a learned potential's quench of 6 small cells in LAMMPS (79 atoms): 191 s on 4 vCPUs (AMD EPYC).", "r²SCAN relaxation, 6 runs (77 to 79 atoms): 32 to 51 s each on 16 vCPUs (Intel Xeon).", "r²SCAN single point, 6 runs (77 to 79 atoms): 7 to 16 s each on 16 vCPUs (Intel Xeon).", "HSE06 single point, 6 runs (77 to 79 atoms): 16 to 47 s each on 16 vCPUs (Intel Xeon)."]}